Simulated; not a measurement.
{"formula": "Zn2V3O8", "space_group": "R-3m", "property": "refractive index and optical absorption", "method": {"name": "r²SCAN+U by independent particles, moved to HSE06's gap, without excitons, local fields, phonons or spin–orbit coupling", "program": "dft", "known_error": "We have no test on magnets, and in our tests on 54 other crystals with direct gaps over 1.2 eV, it missed the refractive index measured below the gap by 3% on average."}, "notes": ["The onsets share the error of HSE06's gap. In our tests on seven magnetic oxides of Ti or V, HSE06's gap was 0.9 to 2.2 eV wider than the measured one.", "The remaining notes are on the crystal's structure and ground state.", "r²SCAN+U can choose the wrong magnetic order, or give one to a crystal that really has none.", "A U can give moments to a compound with one d electron that really has none, as it does the metal SrVO₃, and VO₂, whose ions really pair."], "caution": "Some of these results are doubtful; see the notes after them.", "structure": {"cell": {"a": 5.85, "c": 14.28}, "sites": [["Zn", "6c", 0, 0, 0.3809], ["V", "9d", 0.5, 0, 0.5], ["O", "6c", 0, 0, 0.2434], ["O", "18h", 0.1561, 0.8439, 0.0989]], "relaxed_in": "r²SCAN+U (U = 1 eV on V)", "starting_structure": "a calculated one from the Alexandria database"}, "values": {"refractive_index_at_long_wavelengths": 2.34, "electronic_permittivity": 5.47, "refractive_index_at_589_nm": 2.51, "refractive_index_at_589_nm_by_polarisation": {"across c": 2.66, "along c": 2.18}, "birefringence_at_long_wavelengths": 0.349, "birefringence_at_589_nm": 0.481, "abbe_number": 6.2, "onset_of_direct_absorption_at_1_per_μm_eV": 2.75, "onset_above_band_gap_eV": 0.1, "onset_of_direct_absorption_at_10_per_μm_eV": 2.76, "direct_absorption_at_589_nm_per_μm": 0, "efficiency_of_an_ideal_solar_cell_0.5_μm_thick_by_direct_absorption_percent": 7.5}, "ground_state": {"method": "r²SCAN+U", "program": "dft", "energy_above_hull_meV_per_atom": 68, "magnetic_order": "antiferromagnetic"}, "notes_on_the_results": {"notes": ["Every transition is moved up by 1.50 eV, which makes the least direct gap 2.75 eV, as in HSE06. The band gap in HSE06 is 2.65 eV, and without phonons nothing is absorbed between the two.", "The transition across r²SCAN+U's least direct gap is weak: its Kane energy 2|p|²/m is 0.05 eV, as a mean over polarisations (0.08 across c and 0.00 along c). No transition at that point up to 3.0 eV higher has a mean Kane energy of 1 eV. But absorption is strong just above that gap, so the transition across the least direct gap doesn't describe the edge.", "Some polarisation reaches 1 per μm at 2.75 eV, and at 2.90 eV all of them do, a spread of 0.14 eV. By axis, it is first reached at 2.75 eV across c and 2.90 eV along c.", "Up to 10 eV, the mean ε₂, smoothed, has peaks of 3.3 at 3.0 eV, 4.6 at 4.4 eV, 5.8 at 5.2 eV and 6.9 at 8.5 eV.", "Sunlight (AM1.5G) offers 4.5 mA/cm² above the band gap of 2.65 eV, of which a film 500 nm thick on a mirror, with no reflection at its front, absorbs 3.5 by direct transitions. With only the radiative loss of a perfect absorber with that gap, a film's efficiency would be 7.5%. That is as uncertain as the absorption near the edge.", "The shift exceeds the gap that it corrects, so the strength of the absorption near the edge is uncertain. Where that absorption is strong, the index is uncertain too, even at long wavelengths. In a magnet one shift for all transitions is crude, and those within an ion's own shell, which colour many such crystals, are missing.", "The remaining notes are on the crystal's structure and ground state.", "Another structure of this formula, one from the Materials Project in space group P31c, lies 40 meV per atom below the crystal."]}, "run_times": {"this_property": ["HSE06 single point with band energies (26 atoms, 36 k-points, bands at 4 k-points, spin-polarised): 68 s on 16 vCPUs (AMD EPYC).", "r²SCAN+U single point with independent-particle optics, 2 runs (26 atoms, 200 k-points, spin-polarised): 43 s (1 k-point for the optics, 62 empty bands) and 16 min (97 empty bands) on 16 vCPUs (AMD EPYC).", "Together these used 4.8 vCPU-hours."]}}